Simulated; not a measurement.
{"formula": "Ca6Ge2O", "space_group": "Fm-3m", "property": "refractive index and optical absorption", "method": {"name": "r²SCAN by independent particles, moved to HSE06's gap, without excitons, local fields, phonons or spin–orbit coupling", "program": "dft", "known_error": "In our tests on 54 crystals with direct gaps over 1.2 eV, it missed the refractive index measured below the gap by 3% on average, while Abbe numbers were about a quarter too high, and absorption near the edge was often only half the measured."}, "caution": "Some of these results are doubtful; see the notes after them.", "structure": {"cell": {"a": 9.562}, "sites": [["Ca", "24e", 0.2461, 0, 0], ["Ge", "8c", 0.25, 0.25, 0.25], ["O", "4a", 0, 0, 0]], "relaxed_in": "r²SCAN", "starting_structure": "a calculated one from the Materials Project"}, "values": {"refractive_index_at_long_wavelengths": 3.73, "electronic_permittivity": 13.9, "refractive_index_at_589_nm": 3.54, "abbe_number": null, "onset_of_direct_absorption_at_1_per_μm_eV": 0.83, "onset_above_band_gap_eV": 0.05, "onset_of_direct_absorption_at_10_per_μm_eV": 1.28, "direct_absorption_at_589_nm_per_μm": 38, "efficiency_of_an_ideal_solar_cell_0.5_μm_thick_by_direct_absorption_percent": 24.0}, "ground_state": {"method": "r²SCAN", "program": "dft", "energy_above_hull_meV_per_atom": 90, "magnetic_order": "none"}, "notes_on_the_results": {"notes": ["Every transition is moved up by 0.24 eV, which makes the least direct gap 0.83 eV, as in HSE06. The band gap in HSE06 is 0.78 eV, and without phonons nothing is absorbed between the two.", "The transition across r²SCAN's least direct gap, at Γ, is allowed: its Kane energy 2|p|²/m is 3.96 eV, as a mean over polarisations. Several states lie at each end, and the Kane energy is summed over those at one end.", "Up to 8 eV, the mean ε₂, smoothed, has peaks of 17 at 2.7 eV and 12 at 3.8 eV.", "Light of 589 nm lies above the direct gap, so the index there is the real part of a complex one, which we haven't tested and which can change fast with the wavelength. The index doesn't rise from 656 nm to 486, where it is 3.77 and 3.53, so it has no Abbe number.", "Sunlight (AM1.5G) offers 56.0 mA/cm² above the band gap of 0.78 eV, of which a film 500 nm thick on a mirror, with no reflection at its front, absorbs 52.7 by direct transitions. With only the radiative loss of a perfect absorber with that gap, a film's efficiency would be 24.0%.", "The onsets share the error of HSE06's gap. In our tests on 27 semiconductors to which it gave under 1 eV, HSE06 missed the measured gap by 0.2 eV on average.", "The remaining notes are on the crystal's structure and ground state.", "Another structure of this formula, one from Alexandria in space group P2_1/c, lies 25 meV per atom below the crystal.", "At its size, the gap in r²SCAN is typically 20 to 40% too narrow, by our tests, and can be under half the real one."]}, "run_times": {"this_property": ["HSE06 single point with band energies (9 atoms, 4×4×4 k-mesh, bands at 1 k-point): 22 s on 16 vCPUs (AMD EPYC).", "r²SCAN single point with independent-particle optics, 2 runs (9 atoms, 6×6×6 k-mesh): 10 s (1 k-point for the optics, 44 empty bands) and 84 s (71 empty bands) on 4 vCPUs (AMD EPYC).", "Together these used 12 vCPU-minutes."]}}